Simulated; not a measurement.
{"formula": "Sr3RhSb2", "space_group": "Pnma", "property": "Mössbauer parameters", "of": {"nucleus": "121Sb"}, "method": {"name": "r²SCAN+rVV10", "program": "dft", "known_error": "In our tests its isomer shifts missed 16 measured ones by 0.5 mm/s on average, and its quadrupole couplings missed 83 measured ones of various elements, three of them Sb's, by 10% in the median."}, "notes": ["The parameters are for atoms at rest. Velocities are for the γ ray of 37.13 keV. The coupling is eQVzz, for the ground level's tabulated quadrupole moment Q of −543 mb (Stone, IAEA, INDC(NDS)-0833, 2021). A site's number counts its element's sites in the structure's order.", "The isomer shift is against InSb, from the density at the nucleus by a straight line that is fitted to the measured shifts of 16 sites. In our tests that line put InSb itself at +0.47 mm/s, and not at zero. How well it ranks similar crystals hasn't been tested.", "Spin–orbit coupling is left out, which can move the gradients at and beside Sb. In our tests it moved some heavy elements' by next to nothing, and Bi's in Bi₂Se₃ by over half.", "Where the asymmetry is near 1, the signs and Vzz's axis say little."], "structure": {"cell": {"a": 12.836, "b": 4.524, "c": 12.882}, "sites": [["Sr", "4c", 0.0571, 0.25, 0.1237], ["Sr", "4c", 0.2224, 0.25, 0.7936], ["Sr", "4c", 0.3859, 0.25, 0.048], ["Rh", "4c", 0.1272, 0.25, 0.364], ["Sb", "4c", 0.3002, 0.25, 0.4859], ["Sb", "4c", 0.4801, 0.25, 0.8093]], "relaxed_in": "r²SCAN+rVV10", "starting_structure": "a calculated one from the Alexandria database"}, "values": {"sites": {"Sb1": {"isomer_shift_mm_per_s": 1.37, "quadrupole_coupling_mm_per_s": -2.09, "Vzz_1e21_V_per_m2": 4.76, "asymmetry": 0.63, "Vzz_axis": "along c"}, "Sb2": {"isomer_shift_mm_per_s": 1.66, "quadrupole_coupling_mm_per_s": -5.54, "Vzz_1e21_V_per_m2": 12.6, "asymmetry": 0.91, "Vzz_axis": "along b"}}, "mean_isomer_shift_mm_per_s": 1.51}, "ground_state": {"method": "r²SCAN+rVV10", "program": "dft", "energy_above_hull_meV_per_atom": 54, "magnetic_order": "none"}, "notes_on_the_results": {"notes": ["By Löwdin's projections, Sb1's valence shell holds 1.47 s and 3.90 p electrons, of which the p orbital along the axis of Vzz holds 1.29 electrons, and the two across it 1.31 each on average; Sb2's valence shell holds 1.43 s and 3.80 p electrons, of which the p orbital along the axis of Vzz holds 1.16 electrons, and the two across it 1.32 each on average. These counts move charge from anions to cations, so they compare only between sites with like neighbours, and to about 0.03 electron. In our tests an imbalance of under 0.2 electron followed the gradient poorly. In a few test crystals an s electron was worth about −19 mm/s of shift, and a p electron +1."]}, "run_times": {"this_property": ["r²SCAN+rVV10 single point with electric field gradients, 2 runs (24 atoms): 24 s (264 k-points) and 50 s (126 k-points) on 16 vCPUs.", "r²SCAN+rVV10 single point (24 atoms, 126 k-points): 51 s on 16 vCPUs (Intel Xeon).", "Together these used 33 vCPU-minutes."]}}